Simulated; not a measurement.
{"formula": "Mg3RhSn2", "space_group": "Immm", "property": "Bader charges", "method": {"name": "r²SCAN, with Bader's analysis of the density", "program": "our DFT code", "known_error": "In our tests on over 100 crystals, our DFT code's and VASP's mean charges of an element differed by 0.01 e in the median, and by about 0.3 e at most, in perchlorates, where our DFT code's match a calculation with all the electrons."}, "notes": ["A Bader charge is not an oxidation state: in a salt it's usually smaller, and in an alloy it also counts how the atoms share the space.", "Our own script averages the atoms' charges, and gives any maximum of the density on a bond between two like atoms of a non-metal or metalloid to those atoms.", "Electrons between the atoms, as in an electride, count as an atom's unless the density has a maximum there.", "The values leave out spin–orbit coupling."], "values": {"mean_charges_e": {"Mg": 1.54, "Rh": -1.73, "Sn": -1.45}, "mean_basin_volumes_Å3": {"Mg": 6.7, "Rh": 28.3, "Sn": 37.7}}, "structure": {"cell": {"a": 4.178, "b": 4.314, "c": 13.743}, "sites": [["Mg", "2a", 0, 0, 0], ["Mg", "4j", 0.5, 0, 0.1528], ["Rh", "2c", 0.5, 0.5, 0], ["Sn", "4j", 0.5, 0, 0.3639]], "relaxed_in": "r²SCAN", "starting_structure": "a calculated one from the Alexandria database"}, "ground_state": {"method": "r²SCAN", "program": "our DFT code", "energy_above_hull_meV_per_atom": 70, "magnetic_order": "none"}, "run_times": {"this_property": ["Our DFT code, r²SCAN single point with Bader charges (6 atoms, 768 k-points): 21 s on 4 vCPUs (AMD EPYC)."]}}